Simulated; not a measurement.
{"formula": "Ta2PdSe2S4", "space_group": "C2/m", "property": "plasma frequency and Fermi velocity", "method": {"name": "r²SCAN+rVV10", "program": "The DFT code and BoltzTraP2 26.3.1", "known_error": "In our tests on 28 metals, its plasma frequencies missed the measured ones by 13% in the median and were mostly too high, most of all in the magnets Fe and FeSn, at 1.7 and 2.6 times the measured."}, "notes": ["BoltzTraP2 interpolated the bands from 2444 irreducible k-points. The sums over the Fermi surface are at 300 K, without spin–orbit coupling. The plasma frequency is Drude's, unscreened. All electrons are taken to have one mean free path λ, which isn't calculated. Correlations that make electrons heavier are left out."], "structure": {"cell": {"a": 12.204, "b": 3.308, "c": 10.013, "beta": 114.87}, "sites": [["Pd", "2a", 0, 0, 0], ["Ta", "4i", 0.3171, 0, 0.705], ["Se", "4i", 0.0041, 0, 0.2476], ["S", "4i", 0.2097, 0, 0.1269], ["S", "4i", 0.3336, 0, 0.4544]], "relaxed_in": "r²SCAN+rVV10", "starting_structure": "a calculated one, made by putting other elements into a structure from the Materials Project or the Crystallography Open Database and relaxing it with the learned potential PET-OMat"}, "values": {"plasma_frequency_eV": 1.92, "rms_fermi_velocity_1e5_m_per_s": 4.11, "resistivity_times_mean_free_path_1e-16_ohm_m2": 62.1, "lowest_plasma_frequency_eV": 0.34, "highest_plasma_frequency_eV": 3.13, "resistivity_times_mean_free_path_along_best_axis_1e-16_ohm_m2": 24.3, "resistivity_times_mean_free_path_along_worst_axis_1e-16_ohm_m2": null}, "ground_state": {"method": "r²SCAN+rVV10", "program": "dft", "energy_above_hull_meV_per_atom": 0, "magnetic_order": "none"}, "notes_on_the_results": {"notes": ["The plasma frequency is 3.13 eV along b, 1.08 at 11° from the normal to the ab plane and 0.34 at 11° from a, with a root mean square of 1.92. On their own k-mesh, these sums have 0.17 states per eV and atom at the Fermi level.", "The resistivity times λ is 24.3 × 10⁻¹⁶ Ω m² along b, 157 at 11° from the normal to the ab plane and 1300 at 11° from a, with a harmonic mean of 62.1. A product of over 999 isn't given as a value, since it is only rough, and the k-mesh's noise can make it far too low."]}, "run_times": {"this_property": ["r²SCAN+rVV10 single point with band energies, 8 runs (9 atoms, 288 k-points): from 12 s (bands at 320 k-points) to 33 s (bands at 1,222 k-points) on 16 vCPUs (AMD EPYC), summing to 2.9 min.", "BoltzTraP2, band interpolation and Boltzmann transport, 4 runs (9 atoms, 4 bands): from 2 s (125 irreducible k-points) to 36 s (2,444 irreducible k-points) on 4 vCPUs (AMD EPYC), summing to 47 s.", "Together these used 49 vCPU-minutes."]}}